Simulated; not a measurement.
{"material": "amorphous Si₇₆Ca₂₄ oxide", "family": "silicate glasses and oxynitrides", "design": {"base": "Si", "second": "Ca", "second_percent": 24, "third": null, "third_percent": 0, "fourth": null, "fourth_percent": 0, "nitrogen": 0}, "nominal_atomic_percent": {"Ca": 8.7, "O": 63.77, "Si": 27.54}, "method": "The learned potential PET-MAD-S 1.6 cooled 6 melts of about 101 atoms (starting temperature 3900 to 4300 K) at 87 to 95 K/ps, with its pressure corrected to DFT's, to 45% of their starting temperature, and then to 300 K in a few ps. r²SCAN+rVV10 then relaxed each glass's atoms and volume at 0 K. Springs kept the hot anions from pairing. So fast a quench leaves more disorder than a real glass has, and the composition may really crystallise or unmix. VASP then calculated the cells in r²SCAN+rVV10 at one k-point, without spin. A cell counts as relaxed if no force is over 0.15 eV/Å. A learned potential proposes how the ions follow a strain or a field, and directions in which it slides are pinned. That can leave one cell's modulus a fifth too high. The moduli are Voigt's averages, an upper bound. Neighbours are counted within 1.32 times the cation's usual distance to its three nearest anions, and their means are over the cations. The mean bond length averages each kind of bond's median. The formation energy is from the elements' crystals and molecules, whose runs had their own cutoff and k-meshes, with no correction. The electrons' responses are plain r²SCAN's. The spectrum is of independent electrons on a finer mesh, with the empty bands raised by HSE06's shift. Tauc's line is fitted where α is 30,000 to 200,000 per cm, and no gap is given where it ends well below the cells' lowest transitions. The index is at 633 nm, from ε∞ in a finite field, with that spectrum's dispersion.", "check_against_measurements": {"summary": "Against measurements on dense films and bulk glasses of oxides and oxynitrides, this method's mean error, and its root-mean-square error in a change, were: density 1% low and 5% (45 cases); Young's modulus 18% low and 21% (29 cases); index 1% high and 3% (34 cases); dielectric constant κ 3% low and 37% (76 cases); Tauc gap 13% low and 23% (31 cases, and 1 with no value). Over amorphous materials of all sorts, they were 1% high and 2% for 50 bond lengths, and 1% high and 13% for 53 coordination numbers. No formation energy or thermal conductivity was compared.", "properties": {"density": {"bar": "met", "least_change_taken_as_resolved": "12%"}, "Young's modulus": {"bar": "missed, with an error in a change of 21% (23% among films), against a bar of 11% and 64% for predicting no change", "least_change_taken_as_resolved": "26%"}, "refractive index": {"bar": "missed, with an error in a change of 4.1% among films, against a bar of 3.5% and 19% for predicting no change", "least_change_taken_as_resolved": "7%"}, "dielectric constant κ": {"bar": "missed, with an error in a change of 37% (45% among films), against a bar of 15% and 90% for predicting no change", "least_change_taken_as_resolved": "57%"}, "Tauc gap": {"bar": "missed, with an error in a change of 23%, against a bar of 9% and 39% for predicting no change", "least_change_taken_as_resolved": "26%"}, "mean bond length": {"bar": "missed, with an error in a change of 2.7% among films, against a bar of 2% and 22% for predicting no change", "least_change_taken_as_resolved": "4%"}, "mean coordination number": {"bar": "missed, with an error in a change of 13% (15% among films), against a bar of 10% and 69% for predicting no change", "least_change_taken_as_resolved": "17%"}}}, "density_g_per_cm3": {"mean": 2.572, "standard_error": 0.037, "cells": 6}, "youngs_modulus_gpa": {"mean": 71.892, "standard_error": 3.202, "cells": 6}, "refractive_index": {"mean": 1.552, "standard_error": 0.006, "cells": 4}, "static_dielectric_constant": {"mean": 5.891, "standard_error": 0.221, "cells": 4}, "tauc_gap_ev": {"mean": 6.747, "standard_error": 0.107, "cells": 4}, "mean_coordination": {"mean": 4.491, "standard_error": 0.031, "cells": 6}, "mean_bond_length_angstrom": {"mean": 1.873, "standard_error": 0.007, "cells": 6}, "formation_energy_ev_per_atom": {"mean": -3.072, "standard_error": 0.005, "cells": 6}, "reuss_lower_bound_on_youngs_modulus_gpa": 63.567, "neighbours": {"Ca": {"O": {"number": 5.962, "median_distance_angstrom": 2.399}}, "O": {"Ca": {"number": 0.817, "median_distance_angstrom": 2.399}, "Si": {"number": 1.736, "median_distance_angstrom": 1.626}}, "Si": {"O": {"number": 4.024, "median_distance_angstrom": 1.626}}}, "spectrum": {"note": "Near and below the gap it includes the defect states that so fast a quench leaves.", "photon_energy_ev": [5.7, 6.2, 6.7, 7.2, 7.7, 8.2, 8.7, 9.2, 9.7], "epsilon_2": [0.001, 0.015, 0.041, 0.094, 0.191, 0.373, 0.691, 1.109, 1.528]}, "notes_on_the_results": {"remarks": ["HSE06's highest filled and lowest empty levels at Γ, which may be a defect's, lie 5.72, 5.67, 6.07, 6.12 eV apart in the cells. It puts the six levels on each side of the gap 1.19 eV further apart, on average, than r²SCAN does.", "Tauc's line is fitted to the cells' mean r²SCAN spectrum of independent electrons, raised by that much, where α is 30,000 to 200,000 cm⁻¹. α first reaches 10,000 cm⁻¹ at 6.85 eV and 100,000 cm⁻¹ at 8.35 eV.", "The cells' own indices are 1.550, 1.571, 1.541, 1.547, and those cells' mean density is 2.536 g/cm³."]}, "run_times": ["melt and quench on the learned potential PET-MAD-S 1.6 (with VASP's single points, to correct its pressure), 6 runs (99 to 102 atoms): 4,184 to 11,567 s each on 4 vCPUs (AMD EPYC, Intel Xeon).", "r²SCAN+rVV10 relaxation in VASP, 6 runs (99 to 102 atoms): 287 to 3,941 s each on 16 vCPUs (AMD EPYC, Intel Xeon).", "r²SCAN response to a field in VASP, 4 runs (100 to 102 atoms): 1,080 to 2,523 s each on 16 vCPUs (AMD EPYC, Intel Xeon).", "r²SCAN response to a field in VASP (again, by damped steps, as the Born charges had missed their sum rule), 2 runs (102 atoms): 1,259 to 2,587 s each on 16 vCPUs (AMD EPYC, Intel Xeon).", "r²SCAN+rVV10 force constants in VASP, 4 runs (100 to 102 atoms): 637 to 745 s each on 16 vCPUs (AMD EPYC, Intel Xeon).", "r²SCAN+rVV10 elastic constants in VASP, 6 runs (99 to 102 atoms): 782 to 1,673 s each on 16 vCPUs (AMD EPYC, Intel Xeon).", "HSE06 levels in VASP, 4 runs (100 to 102 atoms): 142 to 242 s each on 16 vCPUs (AMD EPYC, Intel Xeon).", "r²SCAN optical spectrum in VASP, 4 runs (100 to 102 atoms): 709 to 1,102 s each on 16 vCPUs (AMD EPYC, Intel Xeon)."]}